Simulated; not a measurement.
{"formula": "TlCaSeCl", "space_group": "R3m", "property": "one free layer's structure and bands, and the energy to peel it off the crystal", "method": {"name": "r²SCAN+rVV10", "program": "dft", "known_error": "In our tests its exfoliation energies lay within the wide scatter of measurements for three crystals and 35% under the one measurement for a fourth, the gaps of 11 monolayers were on average a fifth narrower than tunnelling spectra give on a substrate (which itself narrows them), and the ionisation energies of three dichalcogenides were within 0.15 eV of the usual values on a substrate, so that with the narrow gaps their affinities came out 0.4 to 0.6 eV too large, while wide-gap BN's ionisation energy was 1.5 eV too small."}, "notes": ["A layer's two faces differ, and the crystal's layers all point one way, so the free layer's energy includes that of the field across it, which the crystal lacks.", "The layer is polar, so its ionisation energies and affinities are for its lower face and then its upper one, by the heights in its structure.", "The layer's values leave out spin–orbit coupling, which can narrow a gap by up to about 1 eV, and move its edges, where they have Tl states.", "The layer was relaxed with about 14 Å of vacuum between its images, keeping its symmetry, and wasn't tested for distortions or unstable vibrations. Its cell is converged to about 0.3% by its stress, with any steps made between relaxations in fixed cells.", "The space group and the ground state are the bulk crystal's, as are the sizes of the errors in the later notes, though their warnings about the method hold for the layer too.", "The remaining notes are on the crystal's structure and ground state.", "Without spin–orbit coupling, the gap in r²SCAN+rVV10 of a halide of Tl or Pb is typically about 10% too narrow.", "With spin–orbit coupling a gap in r²SCAN+rVV10 is usually too narrow, so it needn't be nearer the real one than the gap without."], "caution": "Some of these results are doubtful; see the notes after them.", "structure": {"free_layer": {"layer_group_in_its_standard_setting": "p3m1", "cell": {"a": 4.138, "b": 4.138, "gamma": 120.0}, "columns": ["element", "x", "y", "height_Å"], "atoms": [["Tl", 0.0, 0.0, 2.451], ["Ca", 0.3333, 0.6667, -1.089], ["Se", 0.6667, 0.3333, 0.632], ["Cl", 0.0, 0.0, -2.451]], "relaxed_in": "r²SCAN+rVV10"}, "bulk_crystal": {"cell": {"a": 4.151, "c": 23.523}, "sites": [["Tl", "3a", 0, 0, 0], ["Ca", "3a", 0, 0, 0.1835], ["Se", "3a", 0, 0, 0.5859], ["Cl", "3a", 0, 0, 0.7876]], "relaxed_in": "r²SCAN+rVV10", "starting_structure": "a calculated one from the Alexandria database"}}, "values": {"exfoliation_energy_meV_per_Å2": 18.2, "exfoliation_energy_meV_per_atom": 68, "layer_band_gap_eV": 3.03, "layer_gap_is_direct": false, "layer_least_direct_gap_eV": 3.39, "layer_valence_top_at": "Γ", "layer_conduction_bottom_at": "M", "layer_ionisation_energy_eV": [6.66, 5.17], "layer_electron_affinity_eV": [3.64, 2.14], "layer_step_in_vacuum_level_eV": 1.49, "layer_magnetic_order": "none", "layer_thickness_between_outermost_nuclei_Å": 4.9, "layer_strain_when_freed_percent": -0.3, "layer_spacing_in_the_crystal_Å": 7.84, "shortest_contact_between_layers_Å": 3.72}, "ground_state": {"method": "r²SCAN+rVV10", "program": "dft", "energy_above_hull_meV_per_atom": 21, "magnetic_order": "none"}, "notes_on_the_results": {"notes": ["Where the edges lie is less sure than the gap, since other valleys may come close.", "The layer's gap in HSE06 isn't given, since that is set up only for a layer with a gap of its own whose two faces' vacuum levels differ by under 0.5 eV.", "In the DFT code's r²SCAN+rVV10, with no dipole correction, the layer's gap is 2.83 eV with spin–orbit coupling and 3.05 eV without. Without the dipole correction, the field of the layer's images can move both these results, so neither can be set against the 3.03 eV that it has with that correction.", "The gap with spin–orbit coupling isn't given as a value, since its run lacks a dipole correction.", "The shortest contact between the crystal's layers is Tl–Cl, which may be partly a chemical bond, unlike those in the van der Waals crystals of our tests."]}, "run_times": {"this_property": ["r²SCAN+rVV10 single point, 7 runs (4 atoms): from 6 s (25 k-points, cell with vacuum) to 13 s (36 k-points, cell with vacuum) on 4 vCPUs (Intel Xeon), summing to 70 s.", "r²SCAN+rVV10 relaxation in a fixed cell, 3 runs (4 atoms, 36 k-points, cell with vacuum, 5 steps): 13 to 15 s each on 4 vCPUs (Intel Xeon), summing to 43 s.", "r²SCAN+rVV10 single point with band energies, 6 runs (4 atoms, 36 k-points, cell with vacuum): from 10 s (bands at 12 k-points) to 19 s (bands at 50 k-points) on 4 vCPUs (Intel Xeon), summing to 86 s.", "r²SCAN+rVV10+SOC single point with band energies (4 atoms, 25 k-points, bands at 10 k-points, cell with vacuum): 16 s on 4 vCPUs (Intel Xeon).", "r²SCAN+rVV10+SOC single point with band energies (4 atoms, 25 k-points, with a search for the band edges over many further k-points, cell with vacuum): 5 s on 16 vCPUs (AMD EPYC).", "Together these used 16 vCPU-minutes."]}}